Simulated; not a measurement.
{"formula": "CaNi3Cu2", "space_group": "P6/mmm", "property": "magnetic moments under pressure", "method": {"name": "r²SCAN, from cells of slightly less and more volume with the shape and atoms relaxed, at 0 K", "program": "dft", "known_error": "In our tests of r²SCAN on three strongly magnetic metals, the net moment's fall with pressure was within 12% of the measured one in two of them, but three times too small in YFe₂, and in 29 crystals whose d ln m/d ln V was 1 or more, another meta-GGA found no magnetic order in half, and typically differed by a factor of two in the rest."}, "caution": "Some of these results are doubtful; see the notes after them.", "values": {"log_moment_slope_with_log_volume": null, "hydrostatic_bulk_modulus_GPa": 121}, "structure": {"cell": {"a": 4.916, "c": 3.945}, "sites": [["Ca", "1a", 0, 0, 0], ["Ni", "3g", 0.5, 0, 0.5], ["Cu", "2c", "1/3", "2/3", 0]], "relaxed_in": "r²SCAN", "starting_structure": "a calculated one from the Open Quantum Materials Database"}, "ground_state": {"method": "r²SCAN", "program": "dft", "energy_above_hull_meV_per_atom": 11, "magnetic_order": "ferromagnetic", "kind_of_order_is_decided_in_this_method": false}, "notes_on_the_results": {"notes": ["With 2% less and more volume (steps of 0.02 in ln V), and the shape and atoms relaxed, in the same magnetic order, the pressure changes by +2.48 and −2.36 GPa, which is a bulk modulus of 121 GPa. Each 1% of volume changes a by 0.40% and c by 0.19%.", "The integral of the spin density's size, which is 0.14 μB per atom, changes by −47.58% when squeezed and by +18.15% when stretched. Those make no single slope, as where the spin state changes. The squeezed side alone gives a d ln m/d ln V of 23.79 and the stretched side 9.08, and neither counts as a result.", "The remaining notes are on the crystal's structure and ground state.", "The magnetic order is undecided, since the lowest states are too close to rank with confidence. DFT often gives a metal weak moments that the real one lacks, so this one's may not be real."]}, "run_times": {"this_property": ["r²SCAN relaxation in a fixed cell, 9 runs (6 atoms, 1,300 k-points, spin-polarised, 1 step): 9 to 16 s each on 16 vCPUs (AMD EPYC), summing to 1.8 min."]}}